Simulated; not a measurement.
{"formula": "Sc6FeIn2", "space_group": "P-62m", "property": "Bader charges", "method": {"name": "r²SCAN, with Bader's analysis of the density", "program": "our DFT code", "known_error": "In our tests on over 100 crystals, our DFT code's and VASP's mean charges of an element differed by 0.01 e in the median, and by about 0.3 e at most, in perchlorates, where our DFT code's match a calculation with all the electrons."}, "notes": ["Sites are numbered by element in the order of the structure's list, and are given only where an element's atoms differ by 0.05 e or more.", "A Bader charge is not an oxidation state: in a salt it's usually smaller, and in an alloy it also counts how the atoms share the space.", "Our own script averages the atoms' charges, and gives any maximum of the density on a bond between two like atoms of a non-metal or metalloid to those atoms.", "Electrons between the atoms, as in an electride, count as an atom's unless the density has a maximum there.", "The remaining notes are on the crystal's structure and ground state.", "r²SCAN puts the magnetic metals Cr, Fe and Co too low in energy beside many of their compounds, so one that has been made can seem unstable, most of all where that element is among its competing phases.", "r²SCAN can give a metal moments that are too large, or that the real one lacks, and can choose the wrong order."], "values": {"mean_charges_e": {"Sc": 1.29, "Fe": -3.22, "In": -2.26}, "charges_of_unlike_sites_e": {"Sc1": 1.33, "Sc2": 1.25}, "mean_basin_volumes_Å3": {"Sc": 14.4, "Fe": 35.8, "In": 40.1}}, "structure": {"cell": {"a": 8.062, "c": 3.591}, "sites": [["Sc", "3f", 0.3904, 0, 0], ["Sc", "3g", 0.7616, 0, 0.5], ["Fe", "1a", 0, 0, 0], ["In", "2d", "1/3", "2/3", 0.5]], "relaxed_in": "r²SCAN", "starting_structure": "a calculated one from the Alexandria database"}, "ground_state": {"method": "r²SCAN", "program": "our DFT code", "energy_above_hull_meV_per_atom": 60, "magnetic_order": "ferrimagnetic"}, "run_times": {"this_property": ["Our DFT code, r²SCAN single point with Bader charges (9 atoms, 504 k-points, spin-polarised): 2.0 min on 4 vCPUs (AMD EPYC)."]}}